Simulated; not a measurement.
{"formula": "Cs2RbMn2Cl7", "space_group": "I4/mmm", "property": "band gap", "method": {"name": "HSE06, without phonons or spin–orbit coupling", "program": "dft"}, "notes": ["Whether the gap is direct is judged in the zone of the magnetic cell, which is twice as large as the crystal's primitive cell and folds its bands.", "Excitations within a partly filled d shell can absorb light far below this gap.", "The remaining notes are on the crystal's structure and ground state.", "r²SCAN+U+rVV10 can choose the wrong magnetic order, or give one to a crystal that really has none."], "values": {"band_gap_eV": 5.46, "gap_type": "indirect", "least_direct_gap_eV": 5.59, "sizes_of_the_largest_moments_within_atomic_spheres_μB": {"Mn": 4.46}}, "structure": {"cell": {"a": 5.076, "c": 26.774}, "sites": [["Cs", "4e", 0, 0, 0.182], ["Rb", "2a", 0, 0, 0], ["Mn", "4e", 0, 0, 0.4049], ["Cl", "2b", 0, 0, 0.5], ["Cl", "4e", 0, 0, 0.3113], ["Cl", "8g", 0, 0.5, 0.0912]], "relaxed_in": "r²SCAN+U+rVV10 (U = 1.7 eV on Mn)", "starting_structure": "a calculated one from the Alexandria database"}, "ground_state": {"method": "r²SCAN+U+rVV10", "program": "dft", "energy_above_hull_meV_per_atom": 6, "band_gap_eV": 4.73, "magnetic_order": "antiferromagnetic"}, "notes_on_the_results": {"on_the_method": {"known_error": "We have no test on such salts of divalent manganese, and in our tests on ten ionic halides without moments, to which it gave 4 to 6 eV, HSE06 was 1.1 to 2.6 eV narrower than the measured band gap."}}, "run_times": {"this_property": ["HSE06 single point with band energies (24 atoms, 15 k-points, bands at 10 k-points, spin-polarised): 74 s on 32 vCPUs (Intel Xeon)."]}}